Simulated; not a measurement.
{"reaction": "[Al(H₂O)₆]³⁺ + Br⁻ ⇌ [AlBr(H₂O)₅]²⁺ + H₂O", "what": "Binding of Br⁻, to give Al(III) with 1 × bromide, at a net charge of +2", "ligand": {"name": "bromide", "as_a_neutral_molecule": "HBr", "SMILES_without_its_movable_protons,_and_with_its_donors_numbered": "[Br-:1]"}, "about": "An equilibrium in water at 25 °C and infinite dilution, of the sort that decides what wet etches, cleans and polishes dissolve and keep in solution. A complex here has one central atom, and is given in its lowest form found, with whatever number of bound waters that has. Ions and ligands are crossed to fill series, so many of these species would really precipitate, polymerise or react further, or form too slowly to be seen, and none of that is considered.", "series": ["Binding of Br⁻, to give M(III) with 1 × bromide, at a net charge of +2", "Binding of L, with a charge of −1, to give Al(III) with 1 × L, at a net charge of +2", "Binding of Br⁻, to give Al(III) with n × bromide, at a net charge of +3 − n"], "method": {"solvent": "There are two models of the water, both inside a continuum. The fuller one gives each solute 12 explicit outer waters, beyond any that are bound to its centre. The other has no outer waters. The continuum has no hydrogen bonds, and hydrates small or highly charged ions too weakly, so without outer waters a reaction that neutralises charge is often too favourable by many powers of ten.", "structures": "The learned potential OrbMol-v2, with a cheap continuum and corrections from DFT, searched the number of bound waters, the donors, the protons' places, the shape and the conformation. The lowest forms were then relaxed in B3LYP-D4 by PySCF, in C-PCM water with SMD's radii, with def2-SVP on H to F, def2-TZVP on heavier atoms (less the main groups' f functions), and diffuse functions on N, chalcogens and halogens. They were ranked by their free energy in ωB97M-V, the main method, less 8 kJ/mol for each bound water, which is our estimate of its gain from outer waters. The lowest was given outer waters, as were any close second and any likely form with one or two more bound waters, which may last only among outer ones. The lowest of those was then taken, by that method and the potential's vibrations, or by DFT's own where those were in doubt. It's used in every method. The model with no outer waters uses the form from which that cluster was begun, which needn't be its own lowest. Except under its clusters, a species is described below as it is with no outer waters.", "outer_waters": "The learned potential searched about 250 arrangements of the outer waters on that form, and B3LYP-D4 relaxed the whole of the likeliest cluster in which the solute keeps its protons and ligands. Its vibrations are from one-sided differences of DFT's forces, less the potential's estimate of their anharmonic error. A solute X has the chemical potential of X(H₂O)₁₂, less that of (H₂O)₁₂ at a twelfth of the liquid's concentration. One minimum so stands for the liquid's many arrangements. Bound waters may come off as it relaxes, which leaves more than 12 outer ones, and those further ones are subtracted at water's own chemical potential. The solute's conformation isn't searched again among the waters, so it may keep an inner hydrogen bond that they would really open. A free ligand, or an ion with only water's ligands, usually has the mean of two or three independent searches. Any CCSD(T) value with outer waters is ωB97M-V's, plus what CCSD(T) changes in the reaction without them, in which each proton is for this counted as H₃O⁺ less H₂O. There is none if a species has another form among the waters.", "free_energies": "All methods share the terms for nuclear motion: a rigid rotor with B3LYP-D4's unscaled harmonic vibrations, from differences of its forces, with Grimme's free-rotor entropy for modes under about 100 cm⁻¹. Small imaginary wavenumbers, which waters' nearly free turns often give, count as real. The terms include the spin's multiplicity and the symmetry number, which for a complex and its clusters is that of its donors on the nearest ideal polyhedron, halved if it's chiral and its ligand isn't. A linear complex has the whole molecule's, if that is larger. Other forms, conformers and orbital degeneracy aren't counted. Solutes are at 1 mol/L, and water is the pure liquid.", "energies": "Final energies are single points by PySCF, in the def2-TZVPD basis with density fitting, in SMD's continuum of water at 25 °C, with SMD18's radii for Br and I and at least 2 Å for each metal. Elements past Kr have def2's scalar-relativistic core potentials, and there is no other relativity, no spin–orbit coupling and no counterpoise correction. The second continuum is C-PCM, with 1.2 times the van der Waals radii (1.32 Å for H, and at least 2.4 Å for metals) and no surface tensions. The values in a vacuum are on the same structures. There most ions with two or more negative charges don't bind their last electrons, which only the basis holds in. CCSD(T) is a composite estimate of its basis limit in a vacuum, with ωB97M-V's solvation energy added: Hartree–Fock in quadruple zeta, MP2's correlation extrapolated from triple and quadruple zeta (both by PySCF), and Psi4's DLPNO-CCSD(T) less its local MP2 in triple zeta, with its normal cut-offs, but for a tight one on pairs and looser ones on triples. The bases are jun-cc-pV(n+d)Z for H, B to F and Al to Cl, cc-pwCVnZ for the d block, and aug-cc-pwCVnZ less its highest diffuse shell for the heavier p block, with core potentials from Cu on. The d block's outer cores and the heavier p block's d shells are correlated, and other cores are frozen. On 14 small reactions of ours, the local approximation was 0.014 eV (0.6% of their mean size) from canonical CCSD(T) on average, and at most 0.04 eV (3%), and bound every complex a little too weakly.", "water": "With outer waters, a water molecule's chemical potential is the step from (H₂O)₁₂ to (H₂O)₁₃, by the means of about 16 searches of each. Without them, it's that of one molecule in the continuum, at 55.34 mol/L.", "properties": "Charges, spins and Wiberg's bond orders are of ωB97M-V's orbitals in SMD, in intrinsic atomic orbitals that are built on the free atoms' Hartree–Fock orbitals. The frontier levels are that calculation's too, where the lowest empty one is often a diffuse state, and the dipole is about the centre of mass.", "tests": "Of 464 species that were searched again with twice the starts, 13 came out over 14 kJ/mol lower with outer waters, which is 2.5 powers of ten in a constant, and 13 as much higher. The largest fall was 25 kJ/mol. Of 925 searches of outer waters on ions that had several, 1 ended over 25 kJ/mol above their middle one, or the lower of two. Such a stray is left out, but wouldn't be noticed in a complex with a ligand, which nearly always has only one. In 189 reactions with no outer waters, ωB97M-V/def2-QZVPPD was 2.9 kJ/mol from the main method on average (4.2% of their free energies' mean size). In 189 reactions with no outer waters, ωB97M-V by Psi4 was 0.9 kJ/mol from the main method on average (1.3% of their free energies' mean size).", "runs": "The runs below include those on rival forms, whose warnings needn't apply to the forms that are used."}, "results": [{"model": "with 12 outer waters", "equation": "[Al(H₂O)₆]³⁺ + Br⁻ ⇌ [AlBr(H₂O)₅]²⁺ + H₂O", "known_error": "Against 553 binding constants that were measured, or follow from measured constants, ωB97M-V's values with 12 outer waters were 2.5 powers of ten off on average (50% of their mean size), with a mean error of +1.8. The other methods' average misses were: PBE0-D3(BJ) 3.3, r²SCAN-D4 2.9, CCSD(T) 2.5 (on 131). Between like-charged cases that differ only in the ion or the ligand, the 2741 changes were off by 67% of their measured mean size, and 92% of the 1754 of a power of ten or more had the right sign. Within one oxidation state, the 2708 changes were off by 67% of their measured mean size, and 92% of the 1736 of a power of ten or more had the right sign. The check of ωB97M-V, whose marks were 2 powers of ten, 50% and 85%, was missed. For the 270 with a ligand that we class, like this one, as binding by one donor, the mean error was +0.3, with a standard deviation of 1.9. For the 51 with this case's charges, the mean error was +0.3, with a standard deviation of 2.1. For the 10 with this ion, the mean error was +3.8, with a standard deviation of 4.7. For the 9 with this ligand, the mean error was −0.7, with a standard deviation of 1.3.", "scatter": "Independent searches of one solute's outer waters scatter by about 6 kJ/mol, which here is a standard deviation of about 1.3 in the value.", "log₁₀ K of binding": {"ωB97M-V": -6.9, "PBE0-D3(BJ)": -6.9, "r²SCAN-D4": -7.8, "CCSD(T)": -6.2}, "agreement": "The 4 methods agree in sign, and span 1.6, or 23% of ωB97M-V's value. They share the structures and the model of the water, whose errors aren't in that spread."}, {"model": "with no outer waters", "equation": "[Al(H₂O)₆]³⁺ + Br⁻ ⇌ [AlBr(H₂O)₅]²⁺ + H₂O", "known_error": "Against 553 binding constants that were measured, or follow from measured constants, ωB97M-V's values with no outer waters were 9.3 powers of ten off on average (185% of their mean size), with a mean error of +9.3. The other methods' average misses were: PBE0-D3(BJ) 10.0, r²SCAN-D4 10.1, LC-ωPBE-D3(BJ) 10.4, CCSD(T) 9.1 (on 188). Between like-charged cases that differ only in the ion or the ligand, the 2741 changes were off by 121% of their measured mean size, and 93% of the 1754 of a power of ten or more had the right sign. Within one oxidation state, the 2708 changes were off by 120% of their measured mean size, and 93% of the 1736 of a power of ten or more had the right sign. The check of ωB97M-V, whose marks were 2 powers of ten, 50% and 85%, was missed. For the 270 with a ligand that we class, like this one, as binding by one donor, the mean error was +6.9, with a standard deviation of 5.1. For the 51 with this case's charges, the mean error was +10.5, with a standard deviation of 5.4. For the 10 with this ion, the mean error was +20.4, with a standard deviation of 11.9. For the 9 with this ligand, the mean error was +8.0, with a standard deviation of 1.6.", "log₁₀ K of binding": {"ωB97M-V": 2.1, "PBE0-D3(BJ)": 3.0, "r²SCAN-D4": 2.1, "LC-ωPBE-D3(BJ)": 3.4, "CCSD(T)": 2.8}, "agreement": "The 5 methods agree in sign, and span 1.3, or 62% of ωB97M-V's value. They share the structures and the model of the water, whose errors aren't in that spread.", "in_another_continuum": {"ωB97M-V in C-PCM": 3.6}}], "free_energy's_parts_kJ_per_mol": {"ωB97M-V energy in a vacuum": -1199.0, "ωB97M-V SMD solvation": 1195.9, "B3LYP-D4 nuclear motion, with spin and symmetry": -9.1, "total with no outer waters": -12.2, "ωB97M-V change to the model with outer waters": 51.5, "total with 12 outer waters": 39.4}, "species": [{"species": "[Al(H₂O)₆]³⁺", "spin": "singlet", "coordination_number": 6, "shape": "octahedral", "bonds_to_the_centre": [{"donor": "H₂O", "B3LYP-D4_lengths_Å": [1.901, 1.901, 1.902, 1.902, 1.902, 1.903], "ωB97M-V_bond_orders": [0.38, 0.38, 0.38, 0.38, 0.37, 0.38]}], "ωB97M-V_charges_e": {"Al": 1.6, "H₂O, on average": 0.23}, "most_positive_proton": {"on": "O", "ωB97M-V_charge_e": 0.462, "B3LYP-D4_bond_length_Å": 0.973}, "ωB97M-V_levels_eV": {"highest filled": -13.354, "lowest empty": 0.156}, "ωB97M-V_dipole_D": 2.11, "ωB97M-V_SMD_solvation_energy_kJ_per_mol": -1971.8, "CCSD_T1_diagnostic": 0.008, "B3LYP-D4_zero_point_energy_kJ_per_mol": 400.5, "B3LYP-D4_symmetric_stretch_of_the_bonds_to_the_centre_cm⁻¹": 475, "symmetry_number": 24, "searched": {"relaxations by the learned potential": 264, "constitutions ranked by DFT": 7, "forms that DFT began to relax": 2}, "its_clusters_with_outer_waters": [{"hydrogen_bonds_given_to_the_outer_waters": 12, "hydrogen_bonds_taken_from_them": 1, "ωB97M-V_charge_on_them_e": 1.05, "B3LYP-D4_bonds_to_the_centre_Å": {"H₂O": [1.897, 1.899, 1.904, 1.906, 1.91, 1.936]}, "ωB97M-V_chemical_potential_less_that_with_no_outer_waters_kJ_per_mol": -100.9}, {"hydrogen_bonds_given_to_the_outer_waters": 12, "hydrogen_bonds_taken_from_them": 1, "ωB97M-V_charge_on_them_e": 1.06, "B3LYP-D4_bonds_to_the_centre_Å": {"H₂O": [1.897, 1.903, 1.908, 1.912, 1.913, 1.917]}, "ωB97M-V_chemical_potential_less_that_with_no_outer_waters_kJ_per_mol": -102.1}, {"hydrogen_bonds_given_to_the_outer_waters": 12, "hydrogen_bonds_taken_from_them": 1, "ωB97M-V_charge_on_them_e": 1.04, "B3LYP-D4_bonds_to_the_centre_Å": {"H₂O": [1.903, 1.906, 1.907, 1.907, 1.916, 1.925]}, "ωB97M-V_chemical_potential_less_that_with_no_outer_waters_kJ_per_mol": -100.4}]}, {"species": "Br⁻", "spin": "singlet", "ωB97M-V_most_negative_donor's_charge_e": -1.0, "ωB97M-V_levels_eV": {"highest filled": -8.432, "lowest empty": 1.622}, "ωB97M-V_dipole_D": 0.0, "ωB97M-V_SMD_solvation_energy_kJ_per_mol": -253.0, "CCSD_T1_diagnostic": 0.0053, "B3LYP-D4_zero_point_energy_kJ_per_mol": 0.0, "symmetry_number": 1, "its_clusters_with_outer_waters": [{"hydrogen_bonds_given_to_the_outer_waters": 0, "hydrogen_bonds_taken_from_them": 4, "ωB97M-V_charge_on_them_e": -0.25, "ωB97M-V_chemical_potential_less_that_with_no_outer_waters_kJ_per_mol": -22.8}, {"hydrogen_bonds_given_to_the_outer_waters": 0, "hydrogen_bonds_taken_from_them": 5, "ωB97M-V_charge_on_them_e": -0.27, "ωB97M-V_chemical_potential_less_that_with_no_outer_waters_kJ_per_mol": -19.4}, {"hydrogen_bonds_given_to_the_outer_waters": 0, "hydrogen_bonds_taken_from_them": 4, "ωB97M-V_charge_on_them_e": -0.24, "ωB97M-V_chemical_potential_less_that_with_no_outer_waters_kJ_per_mol": -23.0}]}, {"species": "[AlBr(H₂O)₅]²⁺", "spin": "singlet", "coordination_number": 6, "shape": "octahedral", "opposite_each_other": ["Br and H₂O", "H₂O and H₂O", "H₂O and H₂O"], "bonds_to_the_centre": [{"donor": "Br", "B3LYP-D4_lengths_Å": [2.435], "ωB97M-V_bond_orders": [0.73]}, {"donor": "H₂O", "B3LYP-D4_lengths_Å": [1.913, 1.915, 1.927, 1.928, 1.929], "ωB97M-V_bond_orders": [0.37, 0.37, 0.35, 0.35, 0.36]}], "ωB97M-V_charges_e": {"Al": 1.37, "Br": -0.5, "H₂O, on average": 0.23}, "most_positive_proton": {"on": "O", "ωB97M-V_charge_e": 0.46, "B3LYP-D4_bond_length_Å": 0.974}, "ωB97M-V_levels_eV": {"highest filled": -9.979, "lowest empty": 0.208}, "ωB97M-V_dipole_D": 17.97, "ωB97M-V_SMD_solvation_energy_kJ_per_mol": -998.1, "CCSD_T1_diagnostic": 0.0078, "B3LYP-D4_zero_point_energy_kJ_per_mol": 336.8, "symmetry_number": 4, "searched": {"relaxations by the learned potential": 132, "constitutions ranked by DFT": 4, "forms that DFT began to relax": 6}, "B3LYP-D4_harmonic_wavenumbers_cm⁻¹": "114 122 161 181 187 194 209 212 221 232 240 251 258 267 274 293 302 312 350 388 395 444 475 527 531 693 698 732 737 763 1575 1582 1589 1593 1605 3716 3719 3726 3730 3736 3789 3791 3794 3798 3808", "B3LYP-D4_atoms_Å": "Al 0.000 0.000 0.000; Br -1.610 -0.472 -1.764; O 0.397 -1.851 0.370; O 1.297 0.391 1.372; O -0.189 1.913 -0.129; O 1.436 0.078 -1.261; O -1.372 -0.010 1.336; H 2.364 0.041 -0.969; H -1.019 2.347 0.134; H -2.227 -0.453 1.197; H 1.580 -0.287 2.009; H 0.890 -2.399 -0.265; H 0.164 2.397 -0.896; H 1.380 -0.334 -2.140; H 1.324 1.256 1.814; H -1.151 -0.074 2.282; H -0.258 -2.425 0.805", "its_clusters_with_outer_waters": [{"hydrogen_bonds_given_to_the_outer_waters": 10, "hydrogen_bonds_taken_from_them": 1, "ωB97M-V_charge_on_them_e": 0.85, "B3LYP-D4_bonds_to_the_centre_Å": {"Br": [2.552], "H₂O": [1.891, 1.903, 1.914, 1.914, 1.918]}, "ωB97M-V_chemical_potential_less_that_with_no_outer_waters_kJ_per_mol": -80.4}], "the_first_cluster's_B3LYP-D4_atoms_Å": "Al 0.000 0.000 0.000; Br -1.760 -0.046 -1.848; O 0.152 -1.883 0.067; O 1.298 0.124 1.400; O -0.064 1.902 -0.019; O 1.407 0.075 -1.295; O -1.430 -0.068 1.277; H 2.322 -0.078 -0.915; H -0.761 2.347 0.537; H -2.280 -0.533 1.061; H 1.469 -0.708 1.922; H 0.956 -2.364 -0.268; H 0.799 2.392 0.108; H 1.358 -0.549 -2.070; H 1.133 0.836 2.083; H -1.196 -0.307 2.221; H -0.621 -2.519 0.142; O -3.693 -1.415 0.707; H -4.406 -1.444 1.365; H -4.102 -1.088 -0.111; O 3.807 -0.659 -0.394; H 3.514 -1.596 -0.432; H 3.907 -0.464 0.551; O 0.666 1.785 3.380; H 0.078 1.085 3.739; H 0.064 2.472 3.053; O 1.569 -1.986 3.009; H 1.511 -2.873 2.622; H 2.362 -1.990 3.605; O -0.685 -0.630 3.763; H -1.295 -1.054 4.385; H 0.076 -1.248 3.641; O -1.916 -3.490 0.234; H -2.646 -2.862 0.439; H -1.879 -4.095 0.990; O 2.391 -2.987 -0.897; H 2.216 -2.750 -1.840; H 2.557 -3.942 -0.878; O 3.719 -1.833 4.657; H 4.460 -2.414 4.420; H 3.506 -2.072 5.573; O 1.492 -1.848 -3.187; H 1.881 -1.717 -4.065; H 0.620 -2.300 -3.324; O -2.076 2.851 1.446; H -2.254 1.986 1.854; H -1.911 3.454 2.188; O -0.987 -2.961 -3.238; H -1.033 -3.694 -2.604; H -1.385 -2.200 -2.763; O 2.239 3.167 0.349; H 2.870 2.546 0.748; H 2.653 3.434 -0.487"}], "run_times": ["a search by a learned potential (OrbMol-v2, with a cheap continuum), with single points by B3LYP-D4 in C-PCM water in PySCF, 2 runs (3 to 22 atoms): 18 to 154 s each on 8 vCPUs (AMD EPYC).", "relaxation of the likeliest forms by B3LYP-D4 in C-PCM water, in PySCF, 2 runs (17 to 19 atoms): 181 to 329 s each on 8 vCPUs (AMD EPYC).", "a search by a learned potential (OrbMol-v2, with a cheap continuum), with single points and forces by B3LYP-D4 in C-PCM water in PySCF, 2 runs (20 to 22 atoms): 135 to 209 s each on 8 vCPUs (AMD EPYC).", "relaxation of the likeliest forms by B3LYP-D4 in C-PCM water, in PySCF (3 atoms): 17 s on 4 vCPUs (AMD EPYC).", "vibrations by B3LYP-D4 in C-PCM water, in PySCF (3 atoms): 5 s on 4 vCPUs (AMD EPYC).", "def2-TZVPD single points in PySCF, in four functionals in SMD water, and in ωB97M-V also in C-PCM and a vacuum, 7 runs (1 to 19 atoms): 11 to 434 s each on 4 vCPUs (AMD EPYC).", "vibrations by B3LYP-D4 in C-PCM water, in PySCF, 2 runs (17 to 19 atoms): 247 to 289 s each on 16 vCPUs (AMD EPYC, Intel Xeon).", "a search of outer waters by a learned potential (OrbMol-v2, with a cheap continuum), 7 runs (37 to 55 atoms): 426 to 1,161 s each on 32 vCPUs (AMD EPYC).", "relaxation with outer waters by B3LYP-D4 in C-PCM water, in PySCF, 7 runs (37 to 55 atoms): 309 to 1,426 s each on 16 vCPUs (AMD EPYC).", "vibrations with outer waters by B3LYP-D4 in C-PCM water, in PySCF, 11 runs (37 to 55 atoms): 790 to 2,334 s each on 32 vCPUs (AMD EPYC, Intel Xeon).", "def2-TZVPD single points in PySCF, in three functionals in SMD water, 4 runs (53 to 55 atoms): 827 to 2,255 s each on 16 vCPUs (AMD EPYC).", "single point by B3LYP-D4 in C-PCM water, in PySCF (1 atoms): 13 s on 4 vCPUs (AMD EPYC).", "def2-TZVPD single points in PySCF, in three functionals in SMD water, 3 runs (37 atoms): 606 to 923 s each on 8 vCPUs (AMD EPYC)."]}